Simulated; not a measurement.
{"formula": "KNiUTe3", "space_group": "Cmcm", "property": "magnetic ground state among collinear orders", "method": {"name": "r²SCAN+rVV10", "program": "dft", "known_error": "On compounds of Ce, Yb and the actinides in our tests, it told rightly whether a magnet has a net moment or is an antiferromagnet in 29 of 41, and gave moments to 30 of 43 that have no magnetic order. Its competing phases and elements may have used any of our builds. Put on one zero, their energies agreed within 0.13 meV per atom in nine of ten, but about one magnetic run in fifty ended in another state."}, "notes": ["The moments are spins alone, and a site's is that within a sphere whose radius is about 0.4 of its atom's shortest bond.", "A label such as Te1 counts that element's sites, in the structure's order.", "The values with spin–orbit coupling rest on a further run, with no atom moved and the spins started along c. All the others leave it out. A small change in an actinide's spin doesn't show that the coupling matters little.", "A partly filled 5f shell has several states in r²SCAN, and a calculation can end in one that is up to 0.1 eV per atom above the lowest, with another gap and another ranking of the magnetic orders. In our tests, r²SCAN's volumes for metals with moments on uranium ran from 4% too small to 7% too large.", "The moments on uranium are the spins alone, without the orbital moment, which opposes the spin and is usually as large or larger. The real moments on uranium, and their order, may be quite different, and in many such metals they vanish.", "Plain r²SCAN's moments in the antiferromagnetic metals that we tested were about right where the measured ones are large, but 1 to 2 μB too high where those are about 2 μB or less. Plain r²SCAN also gives moments, small or large, to many metals that have no magnetic order.", "DFT can miss strong correlation in the 5f bands of uranium, so the real states at the Fermi level may be quite different."], "caution": "Some of these results are doubtful; see the notes after them.", "structure": {"cell": {"a": 4.227, "b": 15.414, "c": 11.368}, "sites": [["K", "4c", 0, 0.2564, 0.25], ["Ni", "4c", 0, 0.5335, 0.25], ["U", "4a", 0, 0, 0], ["Te", "4c", 0, 0.9363, 0.25], ["Te", "8f", 0, 0.3663, 0.5684]], "relaxed_in": "r²SCAN+rVV10", "starting_structure": "a calculated one from the Open Quantum Materials Database"}, "values": {"magnetic_order": "antiferromagnetic", "kind_of_order_is_decided_in_this_method": false, "net_moment_μB_per_formula_unit": 0.0, "site_moments_μB": {"Ni": [0.86, -0.86], "U": [2.19, -2.19], "Te1": [0.1, -0.1], "Te2": [0.09, -0.09]}, "with_spin_orbit": {"sizes_of_spin_moments_μB": {"Ni": 0.8, "U": 2.0}}, "without_it_on_the_same_k_points": {"sizes_of_spin_moments_μB": {"Ni": 0.85, "U": 2.19}}, "list_of_orders": [{"order": "the ground state's order (spins opposed in all of the Ni–U pairs at 3.58 Å, none of the U–U pairs at 5.68 Å, none of the Ni–Ni pairs at 5.78 Å and none of the Ni–U pairs at 7.73 Å)", "energy_meV_per_magnetic_atom": -1.7}, {"order": "Ni opposed to U (spins opposed in all of the Ni–U pairs at 3.58 Å, none of the U–U pairs at 5.68 Å, none of the Ni–Ni pairs at 5.78 Å and all of the Ni–U pairs at 7.73 Å)", "energy_meV_per_magnetic_atom": 0}, {"order": "spins opposed in half of the Ni–U pairs at 3.58 Å, all of the U–U pairs at 5.68 Å, none of the Ni–Ni pairs at 5.78 Å and half of the Ni–U pairs at 7.73 Å", "energy_meV_per_magnetic_atom": 28}]}, "ground_state": {"method": "r²SCAN+rVV10", "program": "dft", "energy_above_hull_meV_per_atom": 35}, "notes_on_the_results": {"notes": ["By their coarse meshes of k-points, the list's energies can be several meV off.", "The magnetic order is undecided, since the lowest states are too close to rank with confidence. One of them has a net moment of 1.0 μB per formula unit, and the values are for another. Spins are opposed in all of the Ni–U pairs at 3.58 Å and in none of the Ni–Ni pairs at 4.23 Å. The spins form alternating (012) layers, 2.7 Å apart. The pairs that Te bridges at over 140° are U–Te–U at 5.68 Å (142°), all parallel.", "This is the lowest state found from 13 collinear starts. The list's distances and energies, per Ni or U atom, are from rougher runs with fewer k-points, on the structure relaxed from parallel spins. With the full k-points, and relaxed only where that promised a gain, this state lies 1.6 meV per Ni or U atom below the state that parallel spins led to. Relaxing this order promised next to no gain, so its structure is the one to which the parallel start relaxed. Some spins of a parallel start turned over by themselves, so there is no relaxed parallel state to compare with. The list leaves out further states, from +30 up."]}}